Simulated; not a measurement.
{"material": "Zr₂Pd on diamond(110)", "family": "contacts to diamond", "design": {"semiconductor": "diamond", "face": "(110)", "contact": "Zr2Pd", "termination": null}, "name": "Zr₂Pd on diamond(110)", "semiconductor": "diamond", "semiconductor_face": "(110)", "contact": "Zr2Pd", "contact_structure": "relaxed from COD 1522408", "contact_space_group": "I4/mmm", "spin": "none, so any magnetic order is left out", "terminating_element": null, "segregated_element": null, "method": "Periodic cells of alternating semiconductor and contact, each with two interfaces and its own orientation of the contact, which takes the strain. The learned potential PET-MAD chose each cell's endings and arrangement. Our DFT code then relaxed all but the semiconductor's middle in r²SCAN (PAW, 480 eV). A barrier joins r²SCAN's Fermi level to the bulk's HSE06 band edges through the electrostatic potential in that middle, with spin–orbit coupling in the valence edge. It and the interface energy are means of the cell's two interfaces. The interface energy is against the bulk semiconductor and the strained contact, whose strain energy is the learned potential's, at the chemical potentials given, which are in the middle of any range that is left free, and against the pure element for any added atoms. That with no reservoir has each cell at the potentials that favour it least, of those that the two crystals allow. A relaxation has settled once its forces are under 0.12 eV/Å and the next step promises under 0.03 eV, or once they are under 0.35 eV/Å and two steps have gained under 0.03 eV.", "check_against_measurements": {"summary": "This method failed its comparison with measurements on such contacts. Against published hole barriers of 38 contacts on bare or terminated diamond, it was 0.62 eV off (root mean square), and 0.31 eV too high on average. The difference between two contacts or terminations was 0.66 eV off, which ties with the 0.67 eV of predicting none. Compounds and interface energies are unchecked. That comparison came before terminated faces were made to keep their order, and a rerun of most of those cases was no better. The calculated gap is 5.30 eV, against a measured 5.47 (as quoted by Baumann and Nemanich, Journal of Applied Physics 83, 2072, 1998). So these values are this method's, and aren't known to be a real contact's.", "properties": {}}, "notes": ["every interface is clean and at 0 K; the search lets the outer 3 to 4 Å of each crystal mix, which for a reactive metal can take up most or all of the contact, as that may be only 11 Å thick", "the search is short and can miss the lowest arrangement, and the barriers have no image lowering or band bending", "the k-mesh is shifted to leave out the zone's centre, so states at a band's very edge aren't sampled; a negative barrier means that the Fermi level lies in the band, and its size is rough", "VASP supplied the band edges' small steps from the k-mesh to the true extrema, and the spin–orbit shift"], "electron_barrier_eV": 4.31, "hole_barrier_eV": 0.99, "hse06_band_gap_eV": 5.3, "interface_energy_J_per_m2": 2.75, "interface_energy_with_no_reservoir_J_per_m2": 2.75, "values_are": "means over the cells", "cells_without_a_result": 0, "barrier_standard_error_eV": 0.1, "barrier_standard_error_is": "from the 0.14 eV by which such a contact's cells usually scatter", "chemical_potentials_against_the_elements_eV": {"C": 0.0, "Zr": -0.38, "Pd": -0.75}, "cells": [{"contact_face": "(001)", "contact_strains_percent": [1.3, -4.5], "area_angstrom2": 53.8, "formula": "C146Pd15Zr30", "electron_barrier_eV": 4.33, "hole_barrier_eV": 0.97, "interface_energy_J_per_m2": 2.49, "k_mesh": [4, 4, 1], "largest_force_eV_per_angstrom": 0.219, "relaxation_settled": true, "thickest_mixed_layer_angstrom": 0.0, "contact_atoms": 45, "contact_atoms_over_3.6_angstrom_from_the_semiconductors": 33, "structure_from_the_learned_potential": {"lattice_angstrom": [[0.0, 7.121, 0.0], [-7.553, 0.0, 0.0], [3.303, 2.54, 32.286]], "species": ["Pd", "Pd", "Pd", "Pd", "Pd", "Zr", "Zr", "Zr", "Zr", "Zr", "C", "C", "C", "C", "C", "C", "C", "C", "C", "C", "C", "C", "C", "C", "C", "C", "C", "C", "C", "C", "C", "C", "C", "C", "C", "C", "C", "C", "C", "C", "C", "C", "C", "C", "C", "C", "C", "C", "C", "C", "C", "C", "C", "C", "C", "C", "C", "C", "C", "C", "C", "C", "C", "C", "C", "C", "C", "C", "C", "C", "C", "C", "C", "C", "C", "C", "C", "C", "C", "C", "C", "C", "C", "C", "C", "C", "C", "C", "C", "C", "C", "C", "C", "C", "C", "C", "C", "C", "C", "C", "C", "C", "C", "C", "C", "C", "C", "C", "C", "C", "C", "C", "C", "C", "C", "C", "C", "C", "C", "C", "C", "C", "C", "C", "C", "C", "C", "C", "C", "C", "C", "C", "C", "C", "C", "C", "C", "C", "C", "C", "C", "C", "C", "C", "C", "C", "C", "C", "C", "C", "C", "C", "C", "C", "C", "C", "Zr", "Zr", "Zr", "Zr", "Zr", "Pd", "Pd", "Pd", "Pd", "Pd", "Zr", "Zr", "Zr", "Zr", "Zr", "Zr", "Zr", "Zr", "Zr", "Zr", "Pd", "Pd", "Pd", "Pd", "Pd", "Zr", "Zr", "Zr", "Zr", "Zr", "Zr", "Zr", "Zr", "Zr", "Zr"], "cartesian_positions_angstrom": [[-5.1, 3.191, -10.681], [-3.316, 0.393, -10.644], [-1.795, 4.798, -10.552], [-6.553, 6.169, -10.52], [-0.247, 1.867, -10.516], [-2.654, 2.559, -8.893], [-4.153, 5.366, -8.85], [-5.443, 1.06, -8.741], [-1.188, 6.961, -8.72], [-7.156, 4.139, -8.672], [-4.931, 3.324, -8.438], [-5.033, 2.653, -6.982], [-1.292, 1.797, -6.964], [-2.506, 6.168, -6.95], [-0.021, 2.642, -6.933], [-7.541, 6.196, -6.926], [-1.234, 5.347, -6.929], [-6.27, 5.393, -6.927], [-5.032, 6.252, -6.919], [-3.78, 1.796, -6.914], [-6.324, 1.801, -6.878], [-2.537, 2.638, -6.818], [-3.765, 5.384, -6.803], [-2.53, 0.002, -5.695], [-1.279, 0.876, -5.691], [-5.045, 3.578, -5.689], [-3.792, 0.873, -5.695], [-1.262, 4.438, -5.687], [-6.295, 4.444, -5.682], [-5.055, 0.022, -5.667], [-7.567, 0.013, -5.67], [-0.014, 3.564, -5.67], [-6.319, 0.894, -5.658], [-2.528, 3.573, -5.65], [-3.787, 4.445, -5.652], [-5.039, 2.664, -4.422], [-2.526, 6.229, -4.412], [-5.042, 6.228, -4.405], [-1.267, 1.78, -4.409], [-3.776, 1.776, -4.412], [-7.559, 6.228, -4.405], [-1.265, 5.343, -4.408], [-6.299, 5.337, -4.407], [-0.005, 2.668, -4.402], [-6.302, 1.782, -4.398], [-2.522, 2.674, -4.394], [-3.786, 5.336, -4.391], [0.0, 0.0, -3.147], [-1.259, 4.451, -3.147], [0.0, 3.561, -3.147], [-1.259, 0.89, -3.147], [-5.036, 0.0, -3.147], [-6.294, 4.451, -3.147], [-5.036, 3.561, -3.147], [-6.294, 0.89, -3.147], [-2.518, 0.0, -3.147], [-3.777, 4.451, -3.147], [-2.518, 3.561, -3.147], [-3.777, 0.89, -3.147], [-6.294, 1.78, -1.888], [0.0, 6.231, -1.888], [-6.294, 5.341, -1.888], [0.0, 2.67, -1.888], [-3.777, 1.78, -1.888], [-5.036, 6.231, -1.888], [-3.777, 5.341, -1.888], [-5.036, 2.67, -1.888], [-1.259, 1.78, -1.888], [-2.518, 6.231, -1.888], [-1.259, 5.341, -1.888], [-2.518, 2.67, -1.888], [-5.036, 3.561, -0.629], [-6.294, 0.89, -0.629], [-5.036, 0.0, -0.629], [-6.294, 4.451, -0.629], [-2.518, 3.561, -0.629], [-3.777, 0.89, -0.629], [-2.518, 0.0, -0.629], [-3.777, 4.451, -0.629], [0.0, 3.561, -0.629], [-1.259, 0.89, -0.629], [0.0, 0.0, -0.629], [-1.259, 4.451, -0.629], [-3.777, 5.341, 0.629], [-5.036, 2.67, 0.629], [-3.777, 1.78, 0.629], [-5.036, 6.231, 0.629], [-1.259, 5.341, 0.629], [-2.518, 2.67, 0.629], [-1.259, 1.78, 0.629], [-2.518, 6.231, 0.629], [-6.294, 5.341, 0.629], [-7.553, 2.67, 0.629], [-6.294, 1.78, 0.629], [-7.553, 6.231, 0.629], [-2.518, 0.0, 1.888], [-3.777, 4.451, 1.888], [-2.518, 3.561, 1.888], [-3.777, 0.89, 1.888], [0.0, 0.0, 1.888], [-1.259, 4.451, 1.888], [0.0, 3.561, 1.888], [-1.259, 0.89, 1.888], [-5.036, 0.0, 1.888], [-6.294, 4.451, 1.888], [-5.036, 3.561, 1.888], [-6.294, 0.89, 1.888], [-1.259, 1.78, 3.147], [-2.518, 6.231, 3.147], [-1.259, 5.341, 3.147], [-2.518, 2.67, 3.147], [-6.294, 1.78, 3.147], [-7.553, 6.231, 3.147], [-6.294, 5.341, 3.147], [-7.553, 2.67, 3.147], [-3.777, 1.78, 3.147], [-5.036, 6.231, 3.147], [-3.777, 5.341, 3.147], [-5.036, 2.67, 3.147], [-1.258, 0.891, 4.391], [-2.523, 3.56, 4.398], [-5.03, 3.569, 4.401], [-6.289, 4.45, 4.399], [-7.553, 0.001, 4.402], [-3.772, 4.451, 4.413], [-2.523, 0.007, 4.411], [-1.265, 4.453, 4.414], [0.005, 3.568, 4.414], [-3.78, 0.891, 4.404], [-5.039, 0.0, 4.404], [-6.3, 0.89, 4.399], [-1.255, 1.787, 5.65], [-2.51, 2.659, 5.647], [-6.299, 5.338, 5.654], [-5.027, 2.672, 5.664], [-7.56, 6.211, 5.665], [-5.052, 6.215, 5.667], [-1.272, 5.358, 5.697], [-2.536, 6.228, 5.695], [-3.787, 5.358, 5.694], [-6.295, 1.793, 5.67], [-7.552, 2.655, 5.683], [-3.778, 1.802, 5.674], [-1.278, 0.848, 6.802], [-2.501, 3.6, 6.813], [-6.263, 4.43, 6.872], [-1.253, 4.434, 6.91], [-0.014, 7.1, 6.915], [-5.05, 0.036, 6.915], [-5.011, 3.595, 6.921], [-3.804, 0.889, 6.916], [-6.327, 0.84, 6.918], [-2.534, 0.061, 6.948], [-3.745, 4.44, 6.964], [-0.003, 3.58, 6.975], [-0.106, 2.918, 8.445], [-5.431, 2.103, 8.659], [-3.848, 6.388, 8.706], [-7.145, 5.171, 8.732], [-0.869, 0.865, 8.845], [-2.372, 3.668, 8.894], [-4.778, 4.359, 10.51], [-6.026, 0.065, 10.508], [-3.233, 1.43, 10.537], [-1.729, 5.842, 10.629], [-7.476, 3.026, 10.69], [-6.902, 5.158, 12.298], [-5.364, 2.225, 12.309], [-3.898, 6.477, 12.34], [-2.394, 3.645, 12.274], [-0.86, 0.838, 12.272], [-1.618, 5.811, 14.37], [-0.108, 2.961, 14.338], [-6.148, 0.105, 14.424], [-4.64, 4.367, 14.429], [-3.123, 1.547, 14.411], [-3.806, 6.517, 16.125], [-2.276, 3.696, 16.155], [-0.862, 0.83, 16.134], [-7.0, 5.072, 16.119], [-5.479, 2.253, 16.149], [-1.614, 5.805, 17.932], [-0.106, 2.954, 17.907], [-6.155, 0.098, 17.87], [-4.638, 4.398, 17.847], [-3.13, 1.536, 17.854], [-3.909, 6.538, 19.968], [-2.376, 3.61, 19.974], [-0.864, 0.802, 20.006], [-6.881, 5.119, 20.006], [-5.38, 2.291, 19.94]]}, "structure_relaxed_in_r2scan": {"lattice_angstrom": [[0.0, 7.121, 0.0], [-7.553, 0.0, 0.0], [3.09, 2.505, 32.068]], "species": ["Pd", "Pd", "Pd", "Pd", "Pd", "Zr", "Zr", "Zr", "Zr", "Zr", "C", "C", "C", "C", "C", "C", "C", "C", "C", "C", "C", "C", "C", "C", "C", "C", "C", "C", "C", "C", "C", "C", "C", "C", "C", "C", "C", "C", "C", "C", "C", "C", "C", "C", "C", "C", "C", "C", "C", "C", "C", "C", "C", "C", "C", "C", "C", "C", "C", "C", "C", "C", "C", "C", "C", "C", "C", "C", "C", "C", "C", "C", "C", "C", "C", "C", "C", "C", "C", "C", "C", "C", "C", "C", "C", "C", "C", "C", "C", "C", "C", "C", "C", "C", "C", "C", "C", "C", "C", "C", "C", "C", "C", "C", "C", "C", "C", "C", "C", "C", "C", "C", "C", "C", "C", "C", "C", "C", "C", "C", "C", "C", "C", "C", "C", "C", "C", "C", "C", "C", "C", "C", "C", "C", "C", "C", "C", "C", "C", "C", "C", "C", "C", "C", "C", "C", "C", "C", "C", "C", "C", "C", "C", "C", "C", "C", "Zr", "Zr", "Zr", "Zr", "Zr", "Pd", "Pd", "Pd", "Pd", "Pd", "Zr", "Zr", "Zr", "Zr", "Zr", "Zr", "Zr", "Zr", "Zr", "Zr", "Pd", "Pd", "Pd", "Pd", "Pd", "Zr", "Zr", "Zr", "Zr", "Zr", "Zr", "Zr", "Zr", "Zr", "Zr"], "cartesian_positions_angstrom": [[-4.972, 3.113, -10.606], [-3.204, 0.462, -10.7], [-1.61, 4.871, -10.542], [-6.41, 6.198, -10.547], [-0.146, 1.848, -10.601], [-2.498, 2.685, -8.888], [-3.932, 5.352, -8.885], [-5.259, 0.99, -8.634], [-1.128, 7.062, -8.627], [-6.985, 4.221, -8.618], [-4.807, 3.383, -8.378], [-5.017, 2.659, -6.978], [-1.285, 1.799, -6.945], [-2.497, 6.178, -6.912], [-0.037, 2.662, -6.941], [-7.523, 6.167, -6.898], [-1.231, 5.355, -6.875], [-6.257, 5.38, -6.859], [-5.012, 6.232, -6.912], [-3.773, 1.794, -6.893], [-6.346, 1.81, -6.906], [-2.53, 2.63, -6.807], [-3.766, 5.382, -6.798], [-2.513, 0.012, -5.688], [-1.265, 0.884, -5.687], [-5.034, 3.566, -5.668], [-3.775, 0.882, -5.679], [-1.258, 4.42, -5.671], [-6.281, 4.437, -5.666], [-5.031, 0.027, -5.675], [-7.55, 0.028, -5.675], [-0.004, 3.563, -5.671], [-6.297, 0.901, -5.676], [-2.522, 3.566, -5.649], [-3.777, 4.439, -5.654], [-5.034, 2.659, -4.416], [-2.512, 6.23, -4.415], [-5.034, 6.236, -4.41], [-1.253, 1.782, -4.408], [-3.768, 1.78, -4.406], [-7.545, 6.234, -4.417], [-1.251, 5.347, -4.411], [-6.287, 5.343, -4.4], [0.002, 2.67, -4.408], [-6.298, 1.781, -4.403], [-2.511, 2.669, -4.393], [-3.777, 5.344, -4.394], [0.0, 0.0, -3.147], [-1.259, 4.451, -3.147], [0.0, 3.561, -3.147], [-1.259, 0.89, -3.147], [-5.036, 0.0, -3.147], [-6.294, 4.451, -3.147], [-5.036, 3.561, -3.147], [-6.294, 0.89, -3.147], [-2.518, 0.0, -3.147], [-3.777, 4.451, -3.147], [-2.518, 3.561, -3.147], [-3.777, 0.89, -3.147], [-6.294, 1.78, -1.888], [0.0, 6.231, -1.888], [-6.294, 5.341, -1.888], [0.0, 2.67, -1.888], [-3.777, 1.78, -1.888], [-5.036, 6.231, -1.888], [-3.777, 5.341, -1.888], [-5.036, 2.67, -1.888], [-1.259, 1.78, -1.888], [-2.518, 6.231, -1.888], [-1.259, 5.341, -1.888], [-2.518, 2.67, -1.888], [-5.036, 3.561, -0.629], [-6.294, 0.89, -0.629], [-5.036, 0.0, -0.629], [-6.294, 4.451, -0.629], [-2.518, 3.561, -0.629], [-3.777, 0.89, -0.629], [-2.518, 0.0, -0.629], [-3.777, 4.451, -0.629], [0.0, 3.561, -0.629], [-1.259, 0.89, -0.629], [0.0, 0.0, -0.629], [-1.259, 4.451, -0.629], [-3.777, 5.341, 0.629], [-5.036, 2.67, 0.629], [-3.777, 1.78, 0.629], [-5.036, 6.231, 0.629], [-1.259, 5.341, 0.629], [-2.518, 2.67, 0.629], [-1.259, 1.78, 0.629], [-2.518, 6.231, 0.629], [-6.294, 5.341, 0.629], [-7.553, 2.67, 0.629], [-6.294, 1.78, 0.629], [-7.553, 6.231, 0.629], [-2.518, 0.0, 1.888], [-3.777, 4.451, 1.888], [-2.518, 3.561, 1.888], [-3.777, 0.89, 1.888], [0.0, 0.0, 1.888], [-1.259, 4.451, 1.888], [0.0, 3.561, 1.888], [-1.259, 0.89, 1.888], [-5.036, 0.0, 1.888], [-6.294, 4.451, 1.888], [-5.036, 3.561, 1.888], [-6.294, 0.89, 1.888], [-1.259, 1.78, 3.147], [-2.518, 6.231, 3.147], [-1.259, 5.341, 3.147], [-2.518, 2.67, 3.147], [-6.294, 1.78, 3.147], [-7.553, 6.231, 3.147], [-6.294, 5.341, 3.147], [-7.553, 2.67, 3.147], [-3.777, 1.78, 3.147], [-5.036, 6.231, 3.147], [-3.777, 5.341, 3.147], [-5.036, 2.67, 3.147], [-1.257, 0.889, 4.395], [-2.521, 3.563, 4.393], [-5.035, 3.563, 4.407], [-6.29, 4.449, 4.4], [-7.554, -0.006, 4.411], [-3.779, 4.45, 4.409], [-2.519, -0.001, 4.416], [-1.263, 4.45, 4.404], [0.002, 3.569, 4.418], [-3.778, 0.884, 4.411], [-5.041, 0.003, 4.414], [-6.303, 0.888, 4.401], [-1.257, 1.794, 5.655], [-2.514, 2.663, 5.648], [-6.288, 5.328, 5.673], [-5.027, 2.671, 5.67], [-7.555, 6.202, 5.674], [-5.04, 6.208, 5.67], [-1.261, 5.349, 5.677], [-2.525, 6.217, 5.689], [-3.775, 5.348, 5.687], [-6.3, 1.793, 5.667], [-7.549, 2.661, 5.668], [-3.778, 1.808, 5.672], [-1.267, 0.848, 6.798], [-2.503, 3.6, 6.807], [-6.24, 4.419, 6.901], [-1.259, 4.437, 6.891], [-0.021, 7.116, 6.91], [-5.064, 0.061, 6.898], [-4.996, 3.571, 6.94], [-3.804, 0.875, 6.878], [-6.33, 0.849, 6.86], [-2.536, 0.052, 6.912], [-3.747, 4.433, 6.946], [-0.015, 3.572, 6.975], [-0.217, 2.854, 8.38], [-5.587, 2.009, 8.615], [-3.896, 6.297, 8.629], [-7.316, 5.24, 8.633], [-1.084, 0.88, 8.883], [-2.516, 3.554, 8.891], [-4.857, 4.388, 10.605], [-6.154, 0.038, 10.547], [-3.398, 1.368, 10.535], [-1.804, 5.773, 10.7], [-7.587, 3.116, 10.609], [-7.007, 5.135, 12.279], [-5.488, 2.226, 12.236], [-3.999, 6.478, 12.285], [-2.51, 3.625, 12.213], [-0.964, 0.83, 12.192], [-1.715, 5.789, 14.291], [-0.222, 2.94, 14.263], [-6.26, 0.122, 14.344], [-4.739, 4.358, 14.334], [-3.215, 1.531, 14.331], [-3.926, 6.489, 16.024], [-2.409, 3.669, 16.06], [-0.954, 0.809, 16.039], [-7.053, 5.073, 16.014], [-5.535, 2.252, 16.05], [-1.687, 5.8, 17.811], [-0.194, 2.953, 17.78], [-6.247, 0.089, 17.743], [-4.724, 4.385, 17.736], [-3.201, 1.498, 17.727], [-3.975, 6.515, 19.835], [-2.458, 3.605, 19.789], [-0.946, 0.789, 19.878], [-6.953, 5.117, 19.862], [-5.465, 2.266, 19.785]]}}, {"contact_face": "(001)", "contact_strains_percent": [6.8, 0.7], "area_angstrom2": 35.9, "formula": "C106Pd9Zr18", "electron_barrier_eV": 4.28, "hole_barrier_eV": 1.02, "interface_energy_J_per_m2": 3.0, "k_mesh": [6, 4, 1], "largest_force_eV_per_angstrom": 0.235, "relaxation_settled": true, "thickest_mixed_layer_angstrom": 0.0, "contact_atoms": 27, "contact_atoms_over_3.6_angstrom_from_the_semiconductors": 19, "structure_from_the_learned_potential": {"lattice_angstrom": [[-5.035, 0.0, 0.0], [-2.518, -7.121, 0.0], [0.022, 1.197, 32.636]], "species": ["Zr", "Zr", "Zr", "Pd", "Pd", "Pd", "Zr", "Zr", "Zr", "C", "C", "C", "C", "C", "C", "C", "C", "C", "C", "C", "C", "C", "C", "C", "C", "C", "C", "C", "C", "C", "C", "C", "C", "C", "C", "C", "C", "C", "C", "C", "C", "C", "C", "C", "C", "C", "C", "C", "C", "C", "C", "C", "C", "C", "C", "C", "C", "C", "C", "C", "C", "C", "C", "C", "C", "C", "C", "C", "C", "C", "C", "C", "C", "C", "C", "C", "C", "C", "C", "C", "C", "C", "C", "C", "C", "C", "C", "C", "C", "C", "C", "C", "C", "C", "C", "C", "C", "C", "C", "C", "C", "C", "C", "C", "C", "C", "C", "C", "C", "C", "C", "C", "C", "C", "C", "Zr", "Zr", "Zr", "Pd", "Pd", "Pd", "Zr", "Zr", "Zr", "Zr", "Zr", "Zr", "Pd", "Pd", "Pd", "Zr", "Zr", "Zr"], "cartesian_positions_angstrom": [[-6.304, -4.494, -12.163], [-3.859, -6.843, -12.147], [-3.788, -2.138, -12.126], [-1.217, -2.014, -10.636], [-6.491, -6.913, -10.516], [-3.704, -4.611, -10.517], [-3.759, -2.15, -8.86], [-6.282, -4.469, -8.862], [-3.759, -7.014, -8.641], [-1.259, -2.359, -8.444], [-1.254, -1.729, -7.016], [-3.784, -5.341, -6.945], [-2.53, -0.887, -6.924], [-5.016, -0.883, -6.931], [-2.529, -4.505, -6.914], [-5.032, -4.502, -6.911], [-6.297, -5.301, -6.848], [-3.774, -1.729, -6.82], [-1.256, -2.686, -5.711], [-5.03, -3.554, -5.695], [-2.519, -3.548, -5.699], [-7.551, -7.111, -5.674], [-5.034, -7.106, -5.675], [-6.289, -6.246, -5.66], [-3.776, -6.231, -5.656], [-3.777, -2.671, -5.651], [-1.253, -1.788, -4.429], [-5.033, -4.443, -4.413], [-5.039, -0.891, -4.407], [-2.504, -4.44, -4.414], [-2.512, -0.892, -4.41], [-3.77, -5.33, -4.403], [-6.286, -5.34, -4.405], [-3.777, -1.786, -4.393], [-5.036, -3.561, -3.147], [-6.294, -6.231, -3.147], [-2.518, -3.561, -3.147], [-3.777, -6.231, -3.147], [-2.518, 0.0, -3.147], [-3.777, -2.67, -3.147], [0.0, 0.0, -3.147], [-1.259, -2.67, -3.147], [-3.777, -1.78, -1.888], [-5.036, -4.451, -1.888], [-1.259, -1.78, -1.888], [-2.518, -4.451, -1.888], [-3.777, -5.341, -1.888], [-2.518, -0.89, -1.888], [-6.294, -5.341, -1.888], [-5.036, -0.89, -1.888], [-2.518, 0.0, -0.629], [-3.777, -2.67, -0.629], [0.0, 0.0, -0.629], [-1.259, -2.67, -0.629], [-2.518, -3.561, -0.629], [-3.777, -6.231, -0.629], [-5.036, -3.561, -0.629], [-6.294, -6.231, -0.629], [-3.777, -5.341, 0.629], [-2.518, -0.89, 0.629], [-6.294, -5.341, 0.629], [-5.036, -0.89, 0.629], [-1.259, -1.78, 0.629], [-2.518, -4.451, 0.629], [-3.777, -1.78, 0.629], [-5.036, -4.451, 0.629], [-2.518, -3.561, 1.888], [-3.777, -6.231, 1.888], [-5.036, -3.561, 1.888], [-6.294, -6.231, 1.888], [0.0, 0.0, 1.888], [-1.259, -2.67, 1.888], [-2.518, 0.0, 1.888], [-3.777, -2.67, 1.888], [-1.259, -1.78, 3.147], [-2.518, -4.451, 3.147], [-3.777, -1.78, 3.147], [-5.036, -4.451, 3.147], [-6.294, -5.341, 3.147], [-5.036, -0.89, 3.147], [-3.777, -5.341, 3.147], [-2.518, -0.89, 3.147], [-3.785, -6.232, 4.394], [-5.041, -7.13, 4.412], [-1.265, -2.665, 4.405], [-2.518, -3.563, 4.403], [-2.526, -7.122, 4.404], [-5.042, -3.557, 4.399], [-3.778, -2.675, 4.399], [-6.299, -6.237, 4.414], [-3.792, -5.347, 5.643], [-5.047, -4.443, 5.661], [-1.27, -1.779, 5.668], [-3.796, -1.792, 5.654], [-2.529, -4.456, 5.658], [-5.045, -0.887, 5.662], [-2.539, -0.9, 5.672], [-6.301, -5.342, 5.688], [-3.786, -6.239, 6.9], [-1.276, -2.684, 6.91], [-3.786, -2.694, 6.915], [-5.049, -3.544, 6.926], [-2.53, -3.554, 6.921], [-2.528, -7.108, 6.946], [-5.04, -7.111, 6.946], [-6.299, -6.249, 6.967], [-3.793, -5.288, 8.059], [-3.785, -1.752, 8.098], [-5.049, -0.954, 8.147], [-2.524, -0.956, 8.154], [-5.032, -4.442, 8.172], [-2.542, -4.453, 8.17], [-1.267, -1.786, 8.183], [-6.3, -5.294, 8.264], [-6.302, -5.908, 9.704], [-1.299, -3.453, 9.88], [-3.831, -5.7, 10.102], [-3.816, -0.901, 10.1], [-3.588, -3.338, 11.762], [-1.336, -1.042, 11.754], [-6.399, -5.574, 11.896], [-3.814, -5.694, 13.363], [-1.203, -3.277, 13.384], [-3.788, -0.926, 13.402], [-1.259, -0.924, 15.356], [-6.327, -5.66, 15.284], [-3.75, -3.297, 15.335], [-1.196, -3.291, 16.94], [-3.76, -0.9, 16.942], [-3.872, -5.676, 16.939], [-1.256, -0.916, 18.59], [-6.34, -5.668, 18.529], [-3.764, -3.293, 18.528]]}, "structure_relaxed_in_r2scan": {"lattice_angstrom": [[-5.035, 0.0, 0.0], [-2.518, -7.121, 0.0], [0.028, 1.18, 32.603]], "species": ["Zr", "Zr", "Zr", "Pd", "Pd", "Pd", "Zr", "Zr", "Zr", "C", "C", "C", "C", "C", "C", "C", "C", "C", "C", "C", "C", "C", "C", "C", "C", "C", "C", "C", "C", "C", "C", "C", "C", "C", "C", "C", "C", "C", "C", "C", "C", "C", "C", "C", "C", "C", "C", "C", "C", "C", "C", "C", "C", "C", "C", "C", "C", "C", "C", "C", "C", "C", "C", "C", "C", "C", "C", "C", "C", "C", "C", "C", "C", "C", "C", "C", "C", "C", "C", "C", "C", "C", "C", "C", "C", "C", "C", "C", "C", "C", "C", "C", "C", "C", "C", "C", "C", "C", "C", "C", "C", "C", "C", "C", "C", "C", "C", "C", "C", "C", "C", "C", "C", "C", "C", "Zr", "Zr", "Zr", "Pd", "Pd", "Pd", "Zr", "Zr", "Zr", "Zr", "Zr", "Zr", "Pd", "Pd", "Pd", "Zr", "Zr", "Zr"], "cartesian_positions_angstrom": [[-6.322, -4.42, -12.147], [-3.81, -6.775, -12.149], [-3.804, -2.076, -12.071], [-1.29, -1.876, -10.623], [-6.338, -6.82, -10.639], [-3.787, -4.575, -10.609], [-3.791, -2.128, -8.861], [-6.289, -4.399, -8.866], [-3.776, -6.892, -8.588], [-1.262, -2.345, -8.431], [-1.259, -1.711, -6.999], [-3.773, -5.369, -6.876], [-2.526, -0.871, -6.903], [-5.029, -0.869, -6.905], [-2.524, -4.542, -6.867], [-5.022, -4.54, -6.872], [-6.291, -5.309, -6.827], [-3.778, -1.705, -6.819], [-1.254, -2.685, -5.704], [-5.025, -3.542, -5.706], [-2.516, -3.54, -5.704], [-7.553, -7.115, -5.654], [-5.031, -7.117, -5.652], [-6.291, -6.262, -5.663], [-3.775, -6.247, -5.634], [-3.77, -2.668, -5.668], [-1.258, -1.786, -4.425], [-5.035, -4.449, -4.409], [-5.035, -0.902, -4.4], [-2.514, -4.452, -4.411], [-2.517, -0.904, -4.4], [-3.775, -5.336, -4.403], [-6.292, -5.335, -4.41], [-3.776, -1.787, -4.395], [-5.036, -3.561, -3.147], [-6.294, -6.231, -3.147], [-2.518, -3.561, -3.147], [-3.777, -6.231, -3.147], [-2.518, 0.0, -3.147], [-3.777, -2.67, -3.147], [0.0, 0.0, -3.147], [-1.259, -2.67, -3.147], [-3.777, -1.78, -1.888], [-5.036, -4.451, -1.888], [-1.259, -1.78, -1.888], [-2.518, -4.451, -1.888], [-3.777, -5.341, -1.888], [-2.518, -0.89, -1.888], [-6.294, -5.341, -1.888], [-5.036, -0.89, -1.888], [-2.518, 0.0, -0.629], [-3.777, -2.67, -0.629], [0.0, 0.0, -0.629], [-1.259, -2.67, -0.629], [-2.518, -3.561, -0.629], [-3.777, -6.231, -0.629], [-5.036, -3.561, -0.629], [-6.294, -6.231, -0.629], [-3.777, -5.341, 0.629], [-2.518, -0.89, 0.629], [-6.294, -5.341, 0.629], [-5.036, -0.89, 0.629], [-1.259, -1.78, 0.629], [-2.518, -4.451, 0.629], [-3.777, -1.78, 0.629], [-5.036, -4.451, 0.629], [-2.518, -3.561, 1.888], [-3.777, -6.231, 1.888], [-5.036, -3.561, 1.888], [-6.294, -6.231, 1.888], [0.0, 0.0, 1.888], [-1.259, -2.67, 1.888], [-2.518, 0.0, 1.888], [-3.777, -2.67, 1.888], [-1.259, -1.78, 3.147], [-2.518, -4.451, 3.147], [-3.777, -1.78, 3.147], [-5.036, -4.451, 3.147], [-6.294, -5.341, 3.147], [-5.036, -0.89, 3.147], [-3.777, -5.341, 3.147], [-2.518, -0.89, 3.147], [-3.779, -6.235, 4.402], [-5.037, -7.123, 4.412], [-1.263, -2.671, 4.397], [-2.521, -3.561, 4.408], [-2.518, -7.119, 4.41], [-5.042, -3.564, 4.409], [-3.782, -2.674, 4.402], [-6.294, -6.236, 4.412], [-3.777, -5.353, 5.651], [-5.034, -4.467, 5.663], [-1.261, -1.777, 5.653], [-3.779, -1.78, 5.663], [-2.52, -4.464, 5.66], [-5.034, -0.891, 5.667], [-2.521, -0.894, 5.671], [-6.296, -5.344, 5.682], [-3.781, -6.232, 6.925], [-1.26, -2.687, 6.884], [-3.781, -2.7, 6.92], [-5.04, -3.554, 6.913], [-2.52, -3.551, 6.908], [-2.524, -7.105, 6.963], [-5.036, -7.103, 6.964], [-6.299, -6.244, 6.964], [-3.778, -5.268, 8.077], [-3.775, -1.75, 8.085], [-5.042, -0.984, 8.126], [-2.509, -0.983, 8.129], [-5.03, -4.434, 8.162], [-2.528, -4.431, 8.157], [-1.257, -1.81, 8.127], [-6.298, -5.272, 8.257], [-6.306, -5.907, 9.688], [-1.272, -3.33, 9.842], [-3.788, -5.689, 10.117], [-3.788, -0.838, 10.128], [-3.767, -3.267, 11.907], [-1.258, -1.028, 11.858], [-6.301, -5.44, 11.878], [-3.769, -5.651, 13.322], [-1.249, -3.225, 13.407], [-3.769, -0.872, 13.412], [-1.247, -0.854, 15.337], [-6.283, -5.614, 15.26], [-3.767, -3.267, 15.308], [-1.251, -3.235, 16.927], [-3.777, -0.852, 16.911], [-3.774, -5.635, 16.951], [-1.261, -0.867, 18.6], [-6.295, -5.621, 18.547], [-3.771, -3.224, 18.53]]}}], "run_times": ["structure search with the learned potential PET-MAD, 2 runs (133 to 191 atoms): 534 to 2,374 s each on 16 vCPUs (AMD EPYC, Intel Xeon).", "r²SCAN relaxation in our DFT code, 2 runs (133 to 191 atoms): 281 to 547 s each on 16 vCPUs (Intel Xeon).", "r²SCAN single point in our DFT code (191 atoms): 701 s on 16 vCPUs (Intel Xeon).", "r²SCAN single point in our DFT code (133 atoms): 125 s on 16 vCPUs (Intel Xeon)."]}